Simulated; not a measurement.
{"formula": "NH4VO3", "space_group": "Pbcm", "property": "electronic permittivity and Born charges", "method": {"name": "HSE06 perturbation theory, with the ions held, on the structure from r²SCAN+rVV10", "program": "dft", "known_error": "In our tests of HSE06 on 19 crystals without moments, the electronic permittivity was typically 2% from the measured one, and at worst 35% too low, but no tested crystal was molecular or hydrogen-bonded."}, "notes": ["The indices and the reflectance, at normal incidence, hold well below the gap and above the vibrations, and the polarisability is by Clausius and Mossotti's relation. A single permittivity is a mean over directions, and the single index and the reflectance follow from the mean electronic permittivity. The principal indices are listed lowest first, and the birefringence is their spread.", "Tensors have x along a and y in the plane of a and b, and a Born tensor is that of the atom at its site's listed position, with a row for each direction of the field. An element's sites are numbered in the structure's order.", "The structure's stability wasn't tested in HSE06.", "The remaining notes are on the crystal's structure and ground state.", "In our tests on thirteen oxides of pentavalent V, the gap in r²SCAN was from 13% narrower than the measured one to 30% wider, and more often wider."], "structure": {"cell": {"a": 4.764, "b": 11.743, "c": 5.77}, "sites": [["N", "4d", 0.0616, 0.0853, 0.25], ["H", "4d", 0.1108, 0.5309, 0.25], ["H", "4d", 0.2495, 0.0399, 0.25], ["H", "8e", 0.0558, 0.1367, 0.1067], ["V", "4d", 0.4572, 0.8263, 0.25], ["O", "4c", 0.423, 0.25, 0], ["O", "4d", 0.1147, 0.8291, 0.25], ["O", "4d", 0.4319, 0.4599, 0.25]], "relaxed_in": "r²SCAN+rVV10", "starting_structure": "a calculated one from the Materials Project"}, "values": {"electronic_permittivity": 3.17, "refractive_index": 1.78, "principal_refractive_indices": [1.742, 1.799, 1.801], "birefringence": 0.06, "reflectance_below_the_gap": 0.079, "electronic_polarisability_Å3_per_formula_unit": 8.09, "electronic_permittivity_tensor": [[3.03, 0, 0], [0, 3.24, 0], [0, 0, 3.25]], "born_charges_e": [{"site": "N", "mean": -0.76, "tensor": [[-0.99, 0.01, 0], [0, -0.8, 0], [0, 0, -0.48]]}, {"site": "H1", "mean": 0.66, "tensor": [[0.97, -0.34, 0], [-0.69, 0.72, 0], [0, 0, 0.28]]}, {"site": "H2", "mean": 0.57, "tensor": [[0.78, -0.4, 0], [-0.66, 0.7, 0], [0, 0, 0.25]]}, {"site": "H3", "mean": 0.46, "tensor": [[0.48, -0.02, 0.09], [0.03, 0.4, -0.21], [0.04, -0.1, 0.51]]}, {"site": "V", "mean": 4.07, "tensor": [[3.33, 0.26, 0], [-0.11, 4.05, 0], [0, 0, 4.82]]}, {"site": "O1", "mean": -2.33, "tensor": [[-1.04, 0, 0], [0, -1.81, -1.71], [0, -2.08, -4.14]]}, {"site": "O2", "mean": -1.38, "tensor": [[-2.54, 0.03, 0], [0, -0.66, 0], [0, 0, -0.95]]}, {"site": "O3", "mean": -1.75, "tensor": [[-1.46, 0.69, 0], [0.73, -3.01, 0], [0, 0, -0.8]]}]}, "measured": ["Measured: refractive index 1.9 (powder, at 589 nm, middle principal value, grain immersion in white light).", "Measured: refractive index 1.768 (at 589 nm, least principal value).", "Measured: refractive index 1.828 (at 589 nm, least principal value)."], "ground_state": {"method": "r²SCAN+rVV10", "program": "dft", "energy_above_hull_meV_per_atom": 0, "magnetic_order": "none"}, "run_times": {"this_property": ["HSE06 single point (36 atoms, 8 k-points): 14 s on 16 vCPUs (AMD EPYC).", "HSE06 DFPT permittivity and Born charges with their ground state (36 atoms, 8 k-points, further k-points of its own for the field's response): 55 s on 16 vCPUs (AMD EPYC).", "Together these used 18 vCPU-minutes."]}}